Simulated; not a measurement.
{"formula": "Ca2Co2O5", "space_group": "Pbcm", "property": "orbital make-up of the electronic states", "method": {"name": "r²SCAN+U (U = 2.3 eV on Co), with Löwdin's projections of the states", "program": "our DFT code", "known_error": "In our tests on eleven compounds of Cr to Ni, VASP's U, which acts on other orbitals than our DFT code's, gave the d states 1 to 9 points more of the valence edge, in one made the lowest empty state another band's, and moved the d states' centre up by up to 0.4 eV and the anion's p down by up to 0.6 in the five where those were compared, while another choice of orbitals often changes a share by 10 to 60% of itself."}, "notes": ["Our DFT code projects the states on free atoms' orbitals, made orthogonal by Löwdin's method, and our own script averages over energy, so counts and shares are approximate.", "A shell's centre is the mean energy of the middle 80% of its filled states, over all its element's atoms, and its marks are the means around their 10% and 90% points. Its count includes its share of the bonds, so a formally empty shell has one too.", "What a shell has below the lowest energy that is counted, as in the 2s bands of N, O and F, is left out, so its count can be short.", "Energies are from the Fermi level, and states are counted down to −12 eV. A shell may have gaps between its marks, so its centre is a mean and needn't be a level. Weight in a distant band can pull a mark far out, and the centre too.", "The U lowers the filled states of the shell that it acts on and raises the empty ones, so these figures depend on its size.", "Densities of states are of both spins, and are converged to about 5%, except beside narrow peaks and in dips. Those at the Fermi level are averaged over about 0.1 eV, so beside a steep edge they take in its tail.", "The rest of the states lies in shells that aren't named, such as most elements' outer s, or in no orbital, as between the atoms. Most metals' empty p shells aren't projected on, so their neighbours' counts and shares take in part of that weight.", "The empty d shell of Ca is projected on for the shares, and not for the counts.", "The d shell of Ca is wide enough to take in part of the neighbours' states, so its weight at the Fermi level can be too high.", "The remaining notes are on the crystal's structure and ground state.", "r²SCAN+U can choose the wrong magnetic order, or give one to a crystal that really has none."], "caution": "The crystal's structure or ground state is in some doubt; see the notes after the results.", "values": {"filled_shells": {"Co 3d": {"electrons_per_atom": 7.0, "centre_eV": -3.85, "lower_mark_eV": -6.4, "upper_mark_eV": -0.7}, "O 2p": {"electrons_per_atom": 5.2, "centre_eV": -2.72, "lower_mark_eV": -5.3, "upper_mark_eV": -0.8}}, "states_at_the_fermi_level_per_eV_per_atom": 0.091, "mean_states_per_eV_per_atom_in_ranges_from_the_fermi_level": {"−1.5 to 0 eV": 0.75, "−0.3 to 0 eV": 0.32, "0 to 0.3 eV": 0.063, "0 to 1.5 eV": 0.049}, "shares_at_the_fermi_level_percent": {"O 2p": 53, "Co 3d": 42, "Ca 3d": 1, "the rest": 4}, "states_at_the_fermi_level_per_eV_per_atom_of_its_element": {"Ca 3d": 0.006, "Co 3d": 0.17, "O 2p": 0.087}}, "structure": {"cell": {"a": 5.236, "b": 10.939, "c": 14.938}, "sites": [["Ca", "8e", 0.0074, 0.2394, 0.108], ["Ca", "8e", 0.4901, 0.0103, 0.1081], ["Co", "4a", 0, 0, 0], ["Co", "4c", 0.5002, 0.25, 0], ["Co", "4d", 0.0447, 0.4704, 0.25], ["Co", "4d", 0.454, 0.7798, 0.25], ["O", "4d", 0.0848, 0.8053, 0.25], ["O", "4d", 0.4135, 0.4445, 0.25], ["O", "8e", 0.0203, 0.0303, 0.1398], ["O", "8e", 0.2475, 0.626, 0.5109], ["O", "8e", 0.2523, 0.1239, 0.5155], ["O", "8e", 0.4873, 0.2195, 0.1396]], "relaxed_in": "r²SCAN+U (U = 2.3 eV on Co)", "starting_structure": "a measured one from the Crystallography Open Database"}, "ground_state": {"method": "r²SCAN+U", "program": "our DFT code", "energy_above_hull_meV_per_atom": 70, "magnetic_order": "ferrimagnetic"}, "notes_on_the_results": {"notes": ["Within 1.5 eV of the Fermi level the density of states, per eV and atom and averaged over about 0.1 eV, is highest (1.09) at −1.05 eV. It stays above half of that from −2.58 to −0.28 eV, which reaches beyond those 1.5 eV. Within 1.5 eV of the Fermi level it is lowest (0.034) at +0.45 eV.", "The remaining notes are on the crystal's structure and ground state.", "The electrons with a U may settle in several states, and this is the lowest that a search found in this cell.", "The crystal comes out as a metal with its U, which suits insulators: a U favours moments, and an order of charges or orbitals that would open a gap can be missed."]}, "run_times": {"this_property": ["Our DFT code, r²SCAN+U single point with density of states, 2 runs (72 atoms, 84 k-points, 390-point k-mesh for the density of states, spin-polarised): 16 to 19 min each on 16 vCPUs (AMD EPYC).", "Of these, the runs added for the analysis of the shells (methods run: r²SCAN+U) used 5.0 vCPU-hours.", "Of these, the runs added for the analysis of the Fermi level (methods run: r²SCAN+U) used 4.4 vCPU-hours.", "A calculation may also rest on runs that weren't added for it."]}}